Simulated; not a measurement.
{"formula": "Hg3UF6", "space_group": "P-31m", "property": "orbital make-up of the electronic states", "method": {"name": "r²SCAN+rVV10, with Löwdin's projections of the states", "program": "our DFT code", "known_error": "In our tests on 61 crystals, our DFT code and VASP agreed within 0.05 eV on a centre and 1 point on a share nine times in ten, but another choice of orbitals often changes a share by 10 to 60% of itself, and typically moves a centre by 0.1 eV, or by 0.3 for an early metal's d and 0.7 for a metal's p."}, "notes": ["Our DFT code projects the states on free atoms' orbitals, made orthogonal by Löwdin's method, and our own script averages over energy, so counts and shares are approximate.", "A shell's centre is the mean energy of the middle 80% of its filled states, over all its element's atoms, and its marks are the means around their 10% and 90% points. Its count includes its share of the bonds, so a formally empty shell has one too.", "What a shell has below the lowest energy that is counted, as in the 2s bands of N, O and F, is left out, so its count can be short.", "Energies are from the Fermi level, and states are counted down to −12 eV, or −17 for Hg 5d. A shell may have gaps between its marks, so its centre is a mean and needn't be a level. Weight in a distant band can pull a mark far out, and the centre too.", "In reality the 5f states of U are much changed by spin–orbit coupling and by correlation, which are left out, so their figures are only a rough guide.", "Densities of states are of both spins, and are converged to about 5%, except beside narrow peaks and in dips. Those at the Fermi level are averaged over about 0.1 eV, so beside a steep edge they take in its tail.", "The d shell of U is wide enough to take in part of the neighbours' states, so its weight in the filled states and at the Fermi level can be too high.", "These states are calculated without spin–orbit coupling, which would split Hg 5d.", "The remaining notes are on the crystal's structure and ground state.", "A partly filled 5f shell has several states in r²SCAN, and a calculation can end in one that is up to 0.1 eV per atom above the lowest, with another gap and another ranking of the magnetic orders. In our tests against measurement, r²SCAN bound uranium's fluorides and chlorides too strongly, by 0.06 to 0.24 eV per atom, and most at its highest valences.", "The ground state's moments on uranium are the spins alone, without the orbital moments that spin–orbit coupling brings. The real moments on uranium, and their order, may be quite different, or they may vanish.", "r²SCAN+rVV10 can give a metal moments that are too large, or that the real one lacks, and can choose the wrong order."], "caution": "Some of these results are doubtful; see the notes after them.", "values": {"filled_shells": {"Hg 5d": {"electrons_per_atom": 10.0, "centre_eV": -7.09, "lower_mark_eV": -8.4, "upper_mark_eV": -6.0}, "U 6d": {"electrons_per_atom": 1.3, "centre_eV": -6.08, "lower_mark_eV": -6.9, "upper_mark_eV": -5.1}, "U 5f": {"electrons_per_atom": 2.5, "centre_eV": -3.29, "lower_mark_eV": -5.7, "upper_mark_eV": -0.8}, "F 2p": {"electrons_per_atom": 5.4, "centre_eV": -5.08, "lower_mark_eV": -6.5, "upper_mark_eV": -4.0}}, "states_at_the_fermi_level_per_eV_per_atom": 0.083, "mean_states_per_eV_per_atom_in_ranges_from_the_fermi_level": {"−1.5 to 0 eV": 0.14, "−0.3 to 0 eV": 0.085, "0 to 0.3 eV": 0.085, "0 to 1.5 eV": 0.49}, "shares_at_the_fermi_level_percent": {"Hg 5d": 4, "U 5f": 3, "F 2p": 2, "U 6d": 1, "the rest": 90}, "states_at_the_fermi_level_per_eV_per_atom_of_its_element": {"Hg 5d": 0.011, "U 6d": 0.008, "U 5f": 0.021, "F 2p": 0.003}}, "structure": {"cell": {"a": 5.052, "c": 7.679}, "sites": [["Hg", "1a", 0, 0, 0], ["Hg", "2c", "1/3", "2/3", 0], ["U", "1b", 0, 0, 0.5], ["F", "6k", 0.3273, 0, 0.3354]], "relaxed_in": "r²SCAN+rVV10", "starting_structure": "a calculated one, made by putting other elements into a structure from the Materials Project or the Crystallography Open Database and relaxing it with the learned potential PET-OMat"}, "ground_state": {"method": "r²SCAN+rVV10", "program": "our DFT code", "energy_above_hull_meV_per_atom": 0, "magnetic_order": "ferromagnetic", "kind_of_order_is_decided_in_this_method": false}, "notes_on_the_results": {"notes": ["Within 1.5 eV of the Fermi level the density of states, per eV and atom and averaged over about 0.1 eV, is highest (2.90) at +1.35 eV. It stays above half of that from +1.27 to +1.48 eV. Within 1.5 eV of the Fermi level it is lowest (0.072) at +0.55 eV.", "The rest of the states lies in shells that aren't named, such as most elements' outer s, or in no orbital, as between the atoms. At the Fermi level it is so large that the named shells are a poor description. Most metals' empty p shells aren't projected on, so their neighbours' counts and shares take in part of that weight.", "The remaining notes are on the crystal's structure and ground state.", "The magnetic order is undecided, since the lowest states are too close to rank with confidence.", "r²SCAN puts the filled 5f levels of uranium too high and the empty ones too low, which can close a gap, and then makes its magnetic order unreliable. Such salts are usually insulators, so the real crystal may well have a gap."]}, "run_times": {"this_property": ["Our DFT code, r²SCAN+rVV10 single point with density of states (10 atoms, 320 k-points, 2,025-point k-mesh for the density of states, spin-polarised): 54 s on 16 vCPUs (Intel Xeon)."]}}